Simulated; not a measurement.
{"formula": "Y3CuSiSe7", "space_group": "P6_3", "property": "Bader charges", "method": {"name": "r²SCAN, with Bader's analysis of the density", "program": "our DFT code", "known_error": "In our tests on over 100 crystals, our DFT code's and VASP's mean charges of an element differed by 0.01 e in the median, and by about 0.3 e at most, in perchlorates, where our DFT code's match a calculation with all the electrons."}, "notes": ["Sites are numbered by element in the order of the structure's list, and are given only where an element's atoms differ by 0.05 e or more.", "A Bader charge is not an oxidation state: in a salt it's usually smaller, and in an alloy it also counts how the atoms share the space.", "Our own script averages the atoms' charges, and gives any maximum of the density on a bond between two like atoms of a non-metal or metalloid to those atoms.", "The remaining notes are on the crystal's structure and ground state.", "r²SCAN puts Cu's and Ag's filled d levels too high, so such a compound's gap is typically 0.6 to 1.1 eV too narrow, and can close."], "structure": {"cell": {"a": 10.311, "c": 6.033}, "sites": [["Y", "6c", 0.1344, 0.3565, 0], ["Cu", "2a", 0, 0, 0.4474], ["Si", "2b", "1/3", "2/3", 0.5906], ["Se", "2b", "1/3", "2/3", 0.2169], ["Se", "6c", 0.1002, 0.26, 0.4642], ["Se", "6c", 0.1013, 0.5784, 0.7429]], "relaxed_in": "r²SCAN", "starting_structure": "a calculated one from the Materials Project"}, "values": {"mean_charges_e": {"Y": 1.98, "Cu": 0.27, "Si": 2.24, "Se": -1.21}, "charges_of_unlike_sites_e": {"Se1": -1.27, "Se2": -1.16, "Se3": -1.23}, "mean_basin_volumes_Å3": {"Y": 15.5, "Cu": 14.2, "Si": 7.8, "Se": 29.9}}, "ground_state": {"method": "r²SCAN", "program": "our DFT code", "energy_above_hull_meV_per_atom": 0, "magnetic_order": "none"}, "run_times": {"this_property": ["Our DFT code, r²SCAN single point with Bader charges (24 atoms, 96 k-points): 21 s on 16 vCPUs (AMD EPYC)."]}}